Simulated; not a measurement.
{"formula": "SrCa3Cu", "space_group": "Pm-3m", "property": "magnetic ground state among collinear orders", "method": {"name": "r²SCAN", "program": "dft", "known_error": "On metals with no moment on V to Ni or in an f shell in our tests, it told rightly whether a magnet has a net moment or is an antiferromagnet in 4 of 7, gave moments to 7 of 18 that have no magnetic order, and made weak magnets' moments several times too large. Its competing phases and elements may have used any of our builds. Put on one zero, their energies agreed within 0.13 meV per atom in nine of ten, but about one magnetic run in fifty ended in another state."}, "notes": ["The moments are spins alone, and a site's is that within a sphere whose radius is about 0.4 of its atom's shortest bond.", "The polarisation is averaged over about 0.1 eV, and is negative since it favours the spin of the negative moments.", "r²SCAN can give a metal moments that are too large, or that the real one lacks, and can choose the wrong order."], "caution": "Some of these results are doubtful; see the notes after them.", "values": {"magnetic_order": "ferrimagnetic", "kind_of_order_is_decided_in_this_method": true, "net_moment_μB_per_formula_unit": 0.01, "magnetisation_T": 0.0, "site_moments_μB": {"Sr": 0.1, "Cu": -0.03}, "spin_polarisation_at_fermi_level_percent": -7, "list_of_orders": [{"order": "parallel spins", "energy_meV_per_magnetic_atom": 0}, {"order": "no moments", "energy_meV_per_magnetic_atom": 36}]}, "structure": {"cell": {"a": 5.787}, "sites": [["Sr", "1a", 0, 0, 0], ["Ca", "3c", 0, 0.5, 0.5], ["Cu", "1b", 0.5, 0.5, 0.5]], "relaxed_in": "r²SCAN", "starting_structure": "a calculated one from the Alexandria database"}, "ground_state": {"method": "r²SCAN", "program": "dft", "energy_above_hull_meV_per_atom": 46}, "notes_on_the_results": {"notes": ["By their coarse meshes of k-points, the list's energies can be several meV off.", "The sites' moments are largely cancelled by an opposed spin that is spread over the other atoms and between them.", "This is the lowest state found from four collinear starts. The list's distances and energies, per Sr, are from rougher runs with fewer k-points, on the structure relaxed from parallel spins. With the two compared states relaxed and with the full k-points, the best other state whose large spins aren't parallel lies 51 meV per Sr higher."]}}